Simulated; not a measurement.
{"formula": "NaLi2Fe(CO3)(PO4)", "space_group": "P2_1", "property": "orbital make-up of the electronic states", "method": {"name": "r²SCAN+U (U = 2.5 eV on Fe), with Löwdin's projections of the states", "program": "our DFT code", "known_error": "In our tests on eleven compounds of Cr to Ni, VASP's U, which acts on other orbitals than our DFT code's, gave the d states 1 to 9 points more of the valence edge, in one made the lowest empty state another band's, and moved the d states' centre up by up to 0.4 eV and the anion's p down by up to 0.6 in the five where those were compared, while another choice of orbitals often changes a share by 10 to 60% of itself."}, "notes": ["Our DFT code projects the states on free atoms' orbitals, made orthogonal by Löwdin's method, and our own script averages over energy, so counts and shares are approximate.", "A shell's centre is the mean energy of the middle 80% of its filled states, over all its element's atoms, and its marks are the means around their 10% and 90% points. Its count includes its share of the bonds, so a formally empty shell has one too.", "What a shell has below the lowest energy that is counted, as in the 2s bands of N, O and F, is left out, so its count can be short.", "Energies are from the valence-band top, and states are counted down to −12 eV. A shell may have gaps between its marks, so its centre is a mean and needn't be a level. Weight in a distant band can pull a mark far out, and the centre too.", "The U lowers the filled states of the shell that it acts on and raises the empty ones, so these figures depend on its size.", "The shares of the highest filled and the lowest empty state are means over any states that are degenerate with them. Those within 0.3 eV can differ, since a flatter band nearby can outweigh that state.", "The rest of the states lies in shells that aren't named, such as most elements' outer s, or in no orbital, as between the atoms. Most metals' empty p shells aren't projected on, so their neighbours' counts and shares take in part of that weight.", "The remaining notes are on the crystal's structure and ground state.", "In our tests on oxides, the gap in r²SCAN with a U missed measured ones by 0.5 eV on average, and was about as often too wide as too narrow.", "r²SCAN+U can choose the wrong magnetic order, or give one to a crystal that really has none."], "caution": "The crystal's structure or ground state is in some doubt; see the notes after the results.", "values": {"filled_shells": {"Fe 3d": {"electrons_per_atom": 6.2, "centre_eV": -3.22, "lower_mark_eV": -6.1, "upper_mark_eV": -0.3}, "C 2p": {"electrons_per_atom": 1.4, "centre_eV": -7.28, "lower_mark_eV": -7.8, "upper_mark_eV": -6.4}, "P 3p": {"electrons_per_atom": 1.1, "centre_eV": -6.77, "lower_mark_eV": -7.7, "upper_mark_eV": -4.4}, "O 2p": {"electrons_per_atom": 5.0, "centre_eV": -4.5, "lower_mark_eV": -8.1, "upper_mark_eV": -2.2}}, "shares_within_0.3_eV_of_the_valence_band_top_percent": {"Fe 3d": 92, "O 2p": 5, "the rest": 2}, "shares_within_0.3_eV_of_the_conduction_band_bottom_percent": {"Fe 3d": 93, "O 2p": 3, "C 2p": 1, "P 3p": 1, "the rest": 3}, "shares_of_the_highest_filled_state_percent": {"Fe 3d": 91, "O 2p": 7, "the rest": 2}, "shares_of_the_lowest_empty_state_percent": {"Fe 3d": 93, "O 2p": 2, "C 2p": 2, "P 3p": 1, "the rest": 2}}, "structure": {"cell": {"a": 5.044, "b": 6.482, "c": 8.533, "beta": 96.24}, "sites": [["Na", "2a", 0.2281, 0, 0.2681], ["Li", "2a", 0.2249, 0.4731, 0.2749], ["Li", "2a", 0.2999, 0.7459, 0.8984], ["Fe", "2a", 0.2868, 0.2275, 0.6658], ["C", "2a", 0.1691, 0.2367, 0.9575], ["P", "2a", 0.2302, 0.7353, 0.5927], ["O", "2a", -0.003, 0.2122, 0.8344], ["O", "2a", 0.0756, 0.2651, 0.4358], ["O", "2a", 0.0891, 0.26, 0.0938], ["O", "2a", 0.295, 0.5446, 0.6996], ["O", "2a", 0.3454, 0.7192, 0.4354], ["O", "2a", 0.3554, 0.9157, 0.6953], ["O", "2a", 0.4172, 0.2378, 0.9364]], "relaxed_in": "r²SCAN+U (U = 2.5 eV on Fe)", "starting_structure": "a calculated one from the Materials Project"}, "ground_state": {"method": "r²SCAN+U", "program": "our DFT code", "energy_above_hull_meV_per_atom": 33, "magnetic_order": "antiferromagnetic"}, "notes_on_the_results": {"notes": ["The remaining notes are on the crystal's structure and ground state.", "The electrons with a U may settle in several states, and this is the lowest that a search found in this cell."]}, "run_times": {"this_property": ["Our DFT code, r²SCAN+U single point with density of states (52 atoms, 45 k-points, 396-point k-mesh for the density of states, spin-polarised): 8.1 min on 16 vCPUs (Intel Xeon)."]}}